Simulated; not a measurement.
{"material": "amorphous SiO₂/largely crystalline HfO₂ with an oxide layer of 75% Tb and 25% Pr", "family": "dipole layers between amorphous silica and largely crystalline hafnia", "design": {"dopant": "Pr", "codopant": "Tb", "share": 75}, "added_cations_1e14_per_cm2": {"Pr": 1.81, "Tb": 5.44}, "method": "Learned potentials made this structure. NEP89 quenched the two films, and PET-MAD relaxed them, and then, with every mass set to 25 u, melted the middle of the stack at 5000 K, held it at 3200 K for 4.5 ps, cooled it to 1400 K in 9 ps and then to 100 K, and relaxed it. r²SCAN in our DFT code at 500 eV (PAW, Γ point, dipole correction) then relaxed it for up to 12 steps, towards 0.12 eV/Å. Atoms tagged 0 stayed where the potentials put them, and those tagged 2 moved as one body. The undoped stacks' and crystalline oxides' values were calculated beforehand in our DFT code, with the same PAW files. A threshold shift is the vacuum step of a blank, which is the same stack with a layer of HfO₂, less this stack's. The learned potential is poor for open 4f shells, so it melted La in place of Pr, and only the DFT relaxation tells the two apart. There Pr is trivalent, with its 4f electrons held in the core, so their levels are left out of the gap. The learned potential is poor for open 4f shells, so it melted Y in place of Tb, and only the DFT relaxation tells the two apart. There Tb is trivalent, with its 4f electrons held in the core, so their levels are left out of the gap.", "check_against_measurements": "This method missed its check: for six elements, differences between mean shifts were 0.32 V off, where 0.25 was allowed and predicting no change gives 0.44. That supports a large change's direction, and not its size. The other quantities are unchecked. No measured shift was compared for Pr. No measured shift was compared for Tb.", "limits": "There is no silicon channel, gate metal or fixed charge, and the layer was put at the interface by hand. The potentials have no explicit long-range electrostatics. PET-MAD's energies favour large dipoles more than r²SCAN's do, so it probably exaggerates differences between layers. The slab's free faces can set its gap. The melt's height is fixed by an assumed volume for each oxide, which the added thickness mostly repeats.", "note": "This is one small glass. Its step scatters from glass to glass by 0.6 to 1.2 V, depending on the layer, so only the mean of many is a prediction. A state's shares are as our DFT code divides it among the atoms, and another division would give other shares.", "caution": "Some of these results are doubtful; see the notes after them.", "zero_of_the_shifts": "The blank only adds HfO₂ to HfO₂, which should shift nothing, yet its vacuum step lies 0.26 ± 0.05 V from that of the stack with no layer, for an unknown cause. So the zero of these shifts is unsure by about that much, and those from the blank were mostly more negative than the measured ones.", "threshold_shift_of_all_cells_V": {"mean": -0.464, "standard_error": 0.074, "cells": 128, "mean_from_the_stack_with_no_layer": -0.199}, "r2SCAN": {"vacuum_step_hafnia_less_silica_eV": -2.375, "slab_gap_eV": 3.429, "highest_filled_state_shares": {"O": 0.94, "Si": 0.04, "Hf": 0.0, "Tb": 0.02, "Pr": 0.0}, "lowest_empty_state_shares": {"O": 0.4, "Si": 0.0, "Hf": 0.6, "Tb": 0.0, "Pr": 0.0}, "threshold_shift_V": 0.957, "largest_force_left_eV_per_angstrom": 0.102, "dopants": {"Pr": {"effective_coordination_number": 4.89, "oxygen_bond_angstrom": 2.421, "share_of_its_oxygens_on_Si": 0.83, "share_of_its_oxygens_on_Hf": 0.17}, "Tb": {"effective_coordination_number": 5.33, "oxygen_bond_angstrom": 2.265, "share_of_its_oxygens_on_Si": 0.62, "share_of_its_oxygens_on_Hf": 0.5}}, "Si_O_Si_bridges": 38, "oxygens_on_one_Si": 20, "O_O_bonds": 0}, "structure_from_the_learned_potentials": {"cell_angstrom": [10.5, 10.5, 29.0], "elements": "O O O O O O Si O O O O O Si Si O O Si O O Si O O Si Si O O O Si O Si Si O O O O O Si O O O Si O O Si Si Si O Si Si Si Si Si O O Si Si O O O O O Si O O Si O O O O O O O Hf O Hf Hf O Hf Hf Hf O Hf O O O O O O O Hf Hf O Hf Hf O O O O Hf O O O Hf O O O O Hf O O O O O Hf O O O Hf Hf Hf O Hf O O O Hf Hf O O O O O O O O O O Hf Hf O O O Hf O Tb Tb O O O O Tb O O Pr O Tb O O O Tb O O Pr Tb", "tags": "11011101000011110100001111110101011001101010001011111001111110011000000121112121222212212121211121221121211211122111211112222122112212222121112211111111111111111111", "positions_angstrom": [[7.956, 4.312, 11.16], [3.252, 10.443, 13.186], [5.738, 10.232, 6.114], [7.505, 6.983, 11.805], [5.618, 7.848, 13.426], [5.977, 0.449, 10.005], [6.43, 6.566, 7.342], [1.472, 6.76, 11.735], [1.25, 0.537, 7.227], [0.655, 1.933, 5.106], [3.642, 8.702, 6.552], [6.142, 5.999, 8.864], [6.507, 0.716, 11.514], [5.038, 6.71, 9.879], [10.057, 1.166, 8.828], [3.632, 6.336, 14.694], [0.728, 7.141, 7.743], [1.788, 2.187, 9.56], [9.621, 7.134, 5.196], [8.644, 1.46, 8.081], [10.139, 5.967, 7.5], [3.02, 0.403, 5.434], [8.106, 5.555, 12.221], [1.139, 2.357, 11.067], [6.988, 9.721, 12.117], [10.1, 2.87, 11.01], [10.227, 8.747, 11.416], [0.604, 6.52, 13.043], [0.461, 9.756, 5.001], [6.363, 8.143, 12.052], [0.999, 1.764, 8.264], [4.576, 5.59, 10.908], [2.16, 6.698, 7.091], [0.932, 7.471, 9.307], [7.977, 1.526, 11.534], [4.944, 6.432, 6.628], [1.363, 0.512, 5.61], [8.029, 2.575, 9.137], [6.116, 6.136, 16.581], [7.773, 0.113, 7.855], [4.565, 1.074, 9.403], [8.379, 9.39, 5.684], [7.82, 0.298, 15.2], [7.14, 9.61, 6.742], [4.124, 10.233, 6.491], [3.674, 7.267, 7.263], [5.516, 1.662, 12.385], [10.28, 2.947, 6.091], [1.044, 8.05, 10.805], [7.336, 7.241, 16.542], [2.609, 10.478, 11.706], [8.513, 2.846, 10.67], [8.668, 7.146, 15.616], [0.056, 8.493, 7.148], [9.87, 8.713, 5.695], [6.591, 10.21, 16.057], [1.149, 0.832, 11.742], [2.305, 9.042, 11.05], [7.564, 5.006, 13.653], [8.534, 4.703, 16.79], [2.075, 2.579, 15.197], [9.252, 5.818, 6.144], [8.962, 2.128, 6.629], [5.519, 8.054, 10.685], [0.636, 1.836, 15.518], [9.746, 4.379, 5.5], [3.961, 7.389, 8.858], [6.796, 8.162, 7.405], [7.65, 5.815, 6.55], [4.055, 0.388, 7.985], [0.745, 3.134, 7.407], [3.552, 0.708, 10.643], [5.175, 6.532, 22.469], [10.428, 6.82, 18.373], [6.868, 0.069, 19.528], [8.9, 5.299, 18.637], [5.174, 2.648, 23.942], [6.919, 7.448, 19.889], [3.424, 3.944, 23.572], [1.672, 10.484, 17.945], [1.675, 2.649, 23.944], [6.926, 9.195, 23.57], [10.425, 0.165, 22.184], [6.925, 2.694, 21.988], [2.12, 9.192, 16.537], [5.177, 7.9, 23.94], [5.174, 10.341, 23.994], [4.06, 4.436, 16.509], [3.423, 2.694, 21.987], [2.592, 4.679, 15.061], [3.425, 9.195, 23.57], [7.862, 7.287, 18.07], [6.922, 3.944, 23.572], [10.108, 2.618, 19.839], [8.257, 9.176, 19.909], [8.244, 2.773, 18.471], [3.425, 0.166, 22.18], [0.385, 0.465, 14.683], [8.673, 6.531, 22.47], [10.428, 7.945, 21.983], [3.345, 1.043, 18.285], [8.828, 4.117, 20.449], [10.425, 9.192, 23.571], [1.503, 1.771, 20.189], [3.426, 5.417, 22.183], [5.522, 9.035, 19.57], [5.444, 1.394, 20.346], [1.674, 6.53, 22.468], [1.889, 9.255, 19.649], [0.557, 1.498, 17.15], [5.285, 3.362, 18.908], [8.675, 7.9, 23.941], [8.674, 10.341, 23.999], [7.02, 3.275, 19.972], [0.223, 4.204, 18.767], [4.041, 3.873, 13.703], [10.426, 2.692, 21.99], [1.686, 5.607, 18.481], [10.238, 8.315, 19.753], [3.55, 2.367, 19.654], [10.346, 9.406, 18.083], [5.176, 1.281, 22.469], [3.426, 7.944, 21.985], [1.674, 5.09, 23.995], [5.174, 5.09, 23.996], [4.866, 5.176, 18.102], [1.675, 1.281, 22.471], [8.676, 2.65, 23.944], [3.487, 6.783, 18.259], [3.012, 4.231, 19.059], [8.671, 5.09, 23.998], [6.923, 5.417, 22.182], [1.773, 6.74, 20.284], [6.928, 7.945, 21.984], [1.674, 7.899, 23.939], [6.927, 0.169, 22.182], [1.676, 10.34, 23.997], [3.474, 8.0, 19.877], [10.424, 3.944, 23.574], [6.846, 0.408, 17.569], [5.072, 6.637, 20.367], [8.814, 6.752, 20.375], [8.677, 1.282, 22.473], [10.422, 5.417, 22.184], [4.434, 1.798, 14.36], [9.472, 5.022, 14.922], [5.109, 0.028, 15.49], [0.483, 7.782, 14.071], [2.131, 3.31, 11.816], [1.321, 5.749, 16.476], [5.603, 5.049, 14.686], [6.161, 2.949, 15.318], [9.638, 5.898, 12.617], [9.595, 10.155, 13.04], [4.681, 2.655, 9.414], [0.274, 7.962, 16.323], [6.516, 8.6, 16.232], [8.478, 1.349, 20.387], [9.858, 2.846, 15.191], [7.929, 2.353, 16.322], [1.03, 5.212, 13.905], [6.856, 5.268, 19.194], [3.789, 8.586, 14.671], [4.19, 3.564, 11.314]]}, "structure_after_r2SCAN": {"cell_angstrom": [10.5, 10.5, 29.0], "elements": "O O O O O O Si O O O O O Si Si O O Si O O Si O O Si Si O O O Si O Si Si O O O O O Si O O O Si O O Si Si Si O Si Si Si Si Si O O Si Si O O O O O Si O O Si O O O O O O O Hf O Hf Hf O Hf Hf Hf O Hf O O O O O O O Hf Hf O Hf Hf O O O O Hf O O O Hf O O O O Hf O O O O O Hf O O O Hf Hf Hf O Hf O O O Hf Hf O O O O O O O O O O Hf Hf O O O Hf O Tb Tb O O O O Tb O O Pr O Tb O O O Tb O O Pr Tb", "tags": "11011101000011110100001111110101011001101010001011111001111110011000000121112121222212212121211121221121211211122111211112222122112212222121112211111111111111111111", "positions_angstrom": [[8.047, 4.169, 11.136], [3.319, 10.154, 13.146], [5.738, 10.232, 6.114], [7.575, 6.784, 11.812], [5.695, 7.641, 13.434], [6.02, 0.232, 9.974], [6.43, 6.566, 7.342], [1.523, 6.451, 11.605], [1.25, 0.537, 7.227], [0.655, 1.933, 5.106], [3.642, 8.702, 6.552], [6.142, 5.999, 8.864], [6.597, 0.463, 11.467], [5.006, 6.64, 9.868], [10.059, 1.166, 8.828], [3.765, 5.818, 14.624], [0.728, 7.141, 7.743], [1.814, 2.111, 9.568], [9.621, 7.134, 5.196], [8.644, 1.46, 8.081], [10.139, 5.967, 7.5], [3.02, 0.403, 5.434], [8.212, 5.38, 12.221], [1.197, 2.192, 11.089], [7.124, 9.495, 12.073], [10.146, 2.692, 11.1], [10.292, 8.497, 11.593], [0.805, 6.123, 12.992], [0.461, 9.756, 5.001], [6.438, 7.943, 12.069], [0.999, 1.764, 8.264], [4.502, 5.484, 10.841], [2.16, 6.698, 7.091], [0.88, 7.435, 9.314], [8.052, 1.326, 11.495], [4.944, 6.432, 6.628], [1.363, 0.512, 5.61], [8.028, 2.521, 9.164], [6.347, 5.518, 16.571], [7.773, 0.113, 7.855], [4.623, 0.932, 9.421], [8.379, 9.39, 5.684], [7.951, -0.288, 15.004], [7.14, 9.61, 6.742], [4.124, 10.233, 6.491], [3.674, 7.267, 7.263], [5.614, 1.332, 12.386], [10.28, 2.947, 6.091], [1.059, 7.843, 10.852], [7.613, 6.574, 16.454], [2.656, 10.268, 11.684], [8.573, 2.693, 10.682], [8.936, 6.463, 15.516], [0.056, 8.493, 7.148], [9.87, 8.713, 5.695], [6.758, 9.552, 15.887], [1.206, 0.651, 11.738], [2.333, 8.823, 11.066], [7.676, 4.692, 13.593], [8.75, 4.014, 16.64], [2.202, 2.037, 15.17], [9.252, 5.818, 6.144], [8.962, 2.128, 6.629], [5.539, 7.912, 10.739], [0.818, 1.206, 15.492], [9.746, 4.379, 5.5], [3.961, 7.389, 8.858], [6.796, 8.162, 7.405], [7.65, 5.815, 6.55], [4.055, 0.388, 7.985], [0.745, 3.134, 7.407], [3.57, 0.54, 10.623], [5.39, 5.612, 22.278], [10.697, 6.069, 18.287], [7.055, -0.768, 19.336], [9.158, 4.506, 18.492], [5.389, 1.728, 23.752], [7.125, 6.607, 19.714], [3.639, 3.024, 23.382], [1.841, 9.807, 17.948], [1.89, 1.728, 23.754], [7.141, 8.275, 23.379], [10.64, -0.755, 21.993], [7.139, 1.774, 21.797], [2.338, 8.546, 16.534], [5.392, 6.98, 23.749], [5.389, 9.42, 23.804], [4.201, 3.836, 16.395], [3.638, 1.773, 21.797], [2.725, 4.156, 14.911], [3.64, 8.274, 23.379], [8.188, 6.543, 17.965], [7.137, 3.024, 23.382], [10.33, 1.79, 19.608], [8.432, 8.355, 19.806], [8.564, 2.095, 18.315], [3.64, -0.754, 21.99], [0.613, -0.186, 14.693], [8.888, 5.61, 22.28], [10.643, 7.024, 21.793], [3.583, 0.296, 18.092], [9.066, 3.281, 20.344], [10.64, 8.272, 23.38], [1.707, 0.84, 19.961], [3.641, 4.496, 21.992], [5.719, 8.183, 19.395], [5.626, 0.509, 20.173], [1.889, 5.61, 22.277], [2.076, 8.421, 19.547], [0.723, 0.875, 17.14], [5.548, 2.555, 18.753], [8.89, 6.979, 23.75], [8.889, 9.421, 23.808], [7.29, 2.468, 19.823], [0.475, 3.433, 18.67], [4.192, 3.377, 13.637], [10.64, 1.772, 21.8], [1.93, 4.814, 18.326], [10.4, 7.538, 19.628], [3.819, 1.572, 19.48], [10.51, 8.725, 18.029], [5.391, 0.361, 22.279], [3.641, 7.023, 21.795], [1.889, 4.17, 23.805], [5.389, 4.17, 23.806], [5.09, 4.418, 18.013], [1.89, 0.36, 22.281], [8.891, 1.729, 23.754], [3.677, 6.013, 18.091], [3.272, 3.44, 18.942], [8.886, 4.17, 23.808], [7.138, 4.496, 21.992], [2.053, 5.85, 20.145], [7.143, 7.025, 21.794], [1.889, 6.978, 23.748], [7.142, -0.752, 21.991], [1.89, 9.419, 23.807], [3.676, 7.186, 19.706], [10.639, 3.024, 23.383], [7.037, -0.247, 17.415], [5.268, 5.745, 20.156], [9.018, 5.912, 20.221], [8.892, 0.361, 22.282], [10.637, 4.496, 21.994], [4.579, 1.288, 14.35], [9.624, 4.365, 14.724], [5.267, -0.632, 15.368], [1.031, 7.29, 14.094], [2.179, 3.132, 11.856], [1.441, 5.046, 16.355], [5.733, 4.565, 14.646], [6.345, 2.453, 15.247], [9.744, 5.7, 12.655], [9.608, 10.108, 12.986], [4.801, 2.501, 9.465], [0.494, 7.283, 16.26], [6.878, 7.972, 16.167], [8.647, 0.533, 20.169], [10.007, 2.138, 15.022], [8.085, 1.717, 16.194], [1.155, 4.722, 13.746], [7.116, 4.466, 19.04], [3.667, 8.136, 14.471], [4.23, 3.429, 11.307]]}, "notes_on_the_results": {"known_limit": "Where our DFT code holds a lanthanide's 4f shell in the core, it uses pslibrary's PAW files with an added f projector. That projector was set by agreement with VASP, so a repeat in VASP isn't wholly independent. "}, "run_times": ["melt and quench of 2 cells with the learned potential PET-MAD, 64 runs (164 atoms): 2,642 to 5,636 s each on 4 vCPUs (AMD EPYC, Intel Xeon).", "r²SCAN relaxation in our DFT code, 128 runs (164 atoms): 145 to 1,518 s each on 16 vCPUs (AMD EPYC, Intel Xeon).", "HSE06 single point in our DFT code, 4 runs (164 atoms): 459 to 726 s each on 16 vCPUs (AMD EPYC)."]}